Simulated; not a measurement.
{"formula": "C15H15NO", "space_group": "P2_1", "property": "spin–orbit splittings at the band edges", "method": {"name": "r²SCAN with spin–orbit coupling", "program": "dft", "known_error": "In our tests on 11 semiconductors with no atom heavier than tellurium, r²SCAN's split-off energies were typically 5% under the measured ones (in Carrier and Wei, arXiv:cond-mat/0403409), while its gaps are usually too narrow, and its spin splittings have had only one test against measurement (Sakano et al., arXiv:1205.3005)."}, "notes": ["The bands, and so the gap, were made self-consistent with spin–orbit coupling, with no atom moved.", "Coordinates of k are in the reciprocal axes of the conventional cell.", "The remaining notes are on the crystal's structure and ground state.", "In a crystal of molecules, the gap in r²SCAN+rVV10 was typically 35 to 45% narrower than by G₀W₀ in our tests."], "values": {"r²SCAN_gap_without_the_coupling_eV": 4.52, "r²SCAN_gap_with_the_coupling_eV": 4.52, "valence_top_at": "zone-boundary point k = (0, 0, 0.5)", "conduction_bottom_at": "zone-boundary point k = (0.5, 0, −0.5)", "valence_spin_splitting_meV": 0, "valence_spin_splitting_coefficient_α_eV_Å": "under 0.05", "conduction_spin_splitting_meV": 0, "conduction_spin_splitting_coefficient_α_eV_Å": "under 0.05"}, "structure": {"cell": {"a": 7.152, "b": 10.04, "c": 8.506, "beta": 107.68}, "sites": [["C", "2a", 0.0219, 0, 0.1265], ["C", "2a", 0.0367, 0.237, 0.6457], ["C", "2a", 0.0569, 0.211, 0.491], ["C", "2a", 0.1103, 0.3781, 0.906], ["C", "2a", 0.139, 0.3419, 0.7406], ["C", "2a", 0.1751, 0.2911, 0.4273], ["C", "2a", 0.2365, 0.9857, 0.1896], ["C", "2a", 0.2617, 0.4199, 0.6781], ["C", "2a", 0.2785, 0.3958, 0.5222], ["C", "2a", 0.3075, 0.4056, 0.0362], ["C", "2a", 0.334, 0.9386, 0.7153], ["C", "2a", 0.3506, 0.5247, 0.124], ["C", "2a", 0.3757, 0.8199, 0.8039], ["C", "2a", 0.4474, 0.3038, 0.0724], ["C", "2a", 0.4706, 0.0413, 0.753], ["H", "2a", 0.0206, 0.6268, 0.5787], ["H", "2a", 0.0579, 0.6748, 0.3068], ["H", "2a", 0.0435, 0.5882, 0.8382], ["H", "2a", 0.0811, 0.1915, 0.9747], ["H", "2a", 0.1352, 0.9515, 0.9402], ["H", "2a", 0.187, 0.2734, 0.3048], ["H", "2a", 0.1954, 0.9507, 0.6189], ["H", "2a", 0.246, 0.6062, 0.098], ["H", "2a", 0.2962, 0.8857, 0.2054], ["H", "2a", 0.2685, 0.7401, 0.7769], ["H", "2a", 0.3227, 0.0616, 0.2705], ["H", "2a", 0.3456, 0.4999, 0.7531], ["H", "2a", 0.3731, 0.4576, 0.4744], ["H", "2a", 0.4167, 0.2111, 0.0035], ["H", "2a", 0.4385, 0.1349, 0.6863], ["O", "2a", 0.0092, 0.2782, 0.9643], ["N", "2a", 0.1413, 0.0295, 0.018]], "relaxed_in": "r²SCAN+rVV10", "starting_structure": "a measured one from the Crystallography Open Database"}, "ground_state": {"method": "r²SCAN+rVV10", "program": "dft", "energy_above_hull_meV_per_atom": 196, "magnetic_order": "none"}, "notes_on_the_results": {"notes": ["Without the coupling, neither edge is a threefold level that lies clear of the other bands, so no split-off energy is given.", "Spins at the valence edge: the band's two branches lie within 1 meV of each other. Near the zone-boundary point k = (0, 0, 0.5) they have no splitting that is linear in k, or one with a coefficient under 0.05 eV Å.", "Spins at the conduction edge: the band's two branches lie within 1 meV of each other. Near the zone-boundary point k = (0.5, 0, −0.5) they have no splitting that is linear in k, or one with a coefficient under 0.05 eV Å."]}, "run_times": {"this_property": ["r²SCAN single point, 2 runs (64 atoms): 8 s (20 k-points) and 53 s (72 k-points) on 16 vCPUs.", "r²SCAN single point with band energies, 2 runs (64 atoms, 20 k-points): 23 s (bands at 62 k-points) and 38 s (bands at 69 k-points) on 16 vCPUs (AMD EPYC).", "r²SCAN+SOC single point with band energies (64 atoms, 20 k-points, with a search for the band edges over many further k-points): 1.7 min on 16 vCPUs (AMD EPYC).", "Together these used 60 vCPU-minutes."]}}